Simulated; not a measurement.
{"fragment": "Si2H6", "formula": "Si2H6", "covered_by": "F*, 12 in the cell, or 10.8 a nm²", "face": "Mo(321)", "about": "Part of a network of reactions for the thermal atomic layer deposition of Mo on itself. The slab was cut from the crystal at rev-vdW-DF2's lattice (a = 3.149 Å), and is 8.2 Å thick, with its lowest 45% of atoms held. It has narrow (110) terraces, between close-packed steps. In rev-vdW-DF2's tests of this slab with Cl, CO and an adatom, a finer k-mesh than the energies' moved an energy of adsorption by up to 0.02 eV (0.9%), a wider cell (where the site was the same) by 0.010 eV (0.5%), and more held layers by 0.007 eV (0.4%), where the percentages are of those energies' mean size.", "method": "Plane-wave PAW DFT in our DFT code. rev-vdW-DF2 made the structures and vibrations, from starts that learned potentials proposed, and r²SCAN+rVV10, optB88-vdW and RPBE are single points on those structures. optB88-vdW is close kin to rev-vdW-DF2, so their agreement shows little. RPBE has no dispersion, so it binds large fragments too weakly, to the slab and to each other. A star marks what is adsorbed. Energies are electronic, with no zero-point energy unless they say so. PET-MAD ran with D3 dispersion. The slab is Mo66, with its lowest 30 atoms held, in a cell of 1.11 nm² by 27.5 Å, with a dipole correction. Its k-mesh is 2×2 shifted for structures and 3×3 for energies, which are extrapolated from a Gaussian smearing of 0.2 eV. Each energy had a search for lower electronic states. rev-vdW-DF2's also tested for a magnet, and the other methods have spin only where it found one. In a bond or a structure the slab's atoms are marked (s) and the layer's (l), and z is from the slab's highest atom under the layer alone. Atoms count as bonded within 1.22 times the sum of their covalent radii plus 0.1 Å, and hollows of different stacking aren't told apart. Wavenumbers are with the slab held still, so by the reduced mass the stretch of a bond to one of its atoms is too low, by up to about half where that atom is much the lighter. The layer is held still too, so the stretch of a heavy atom's bond to one of its light atoms can be several times too low. The layer's copies are spectators, and whatever the equation names is added to them. Every structure has that same count, which stay whole on the slab but are arranged anew, and its energy is taken against the layer alone, as its own search arranged it, which needn't be the lowest way. What is added can squeeze the spectators into the rest of a small cell, which can cost more than on a wide face at this coverage. Only a metal atom that is added, bare or in a complex, may bond to spectators, and not if one of its ligands is their like. Any other bond to one counts as another species, and so as another step. Whether such a layer would form, or last at a process's temperature, isn't tested here.", "the_layer_alone_in_rev-vdW-DF2": {"copies_by_their_bonds": {"F to 2 Mo": 6, "F to 3 Mo": 6}}, "known_errors": ["Against 9 binding energies of H, O and small molecules on Ru, Rh and Ir, derived from measurements, the mean absolute error was 0.33 eV (29% of the mean size) in rev-vdW-DF2, 0.49 (43%) in r²SCAN+rVV10, 0.33 (29%) in optB88-vdW and 0.29 (25%) in RPBE. In rev-vdW-DF2, all of them were too strong. RPBE's error is mostly that of NH₃ and two alkanes, which it binds too weakly or not at all. In rev-vdW-DF2, 7 differences between them of over 0.2 eV (0.61 on average) were 25% off, and 100% had the right sign. So rev-vdW-DF2 missed our pass mark (0.2 eV and 25%, with differences under 50% off and 85% right in sign). Trends between faces are barely tested. No measured case had a halogen, a precursor or a large ligand, or was on Mo or a compound.", "That check is of clean faces. Among spectators only two values were checked, water's binding among O on Ru and CO's barrier to burning among O on Rh (with 0.44 of a layer, against the measured 0.5), and the mean absolute error was 0.18 eV (20% of the mean size) in rev-vdW-DF2, 0.33 (37%) in r²SCAN+rVV10, 0.18 (21%) in optB88-vdW and 0.27 (30%) in RPBE. These are too few for a pass.", "A lower arrangement may exist. A fragment that is no step's reactant has seldom had such a start.", "Of 161 random states and tops on covered faces, a search twice as long from another seed found one lower by over 0.1 eV for 29 (18%), by 1.12 eV at most, and only a higher one for 25. It found one for 1 of the 2 that had none.", "In 14 random cases with no spin in the narrower cells, VASP's r²SCAN+rVV10 gave the saddles' heights over their two ends within 0.008 eV of this program's on average (1.0% of their mean size), and 0.04 eV at worst."], "search": "The learned potential PET-MAD relaxed 56 starts, and then 72 changes to the lowest. The starts brought the free molecule down onto the layer or into a hole in it, so a lower form may lie behind a barrier. One more had DFT's state on the clean face, held while the spectators settled. Some were set aside, as it broke up (16 starts). Another learned potential relaxed the lowest again. DFT relaxed 8 of the proposed structures. The given state is from one that was taken from the path of a step.", "reaction": "Si2H6(g) → Si2H6*", "its_energy_eV": {"clean": {"rev-vdW-DF2": -2.76, "r²SCAN+rVV10": -3.17, "optB88-vdW": -2.53, "RPBE": -1.87}}, "entrance": {"about": "A rough estimate of what it costs to get through the layer. PET-MAD pressed the molecule through the layer onto the slab and lifted it off in several ways, and DFT relaxed only the highest point of the lowest one or two, with the height of its centre held and springs that keep its bonds from stretching far, which can raise it. A point whose layer then moved by over 0.8 Å is passed over, so the easiest way in may be lower. It lay 1.8 Å from the slab. That is no saddle, it includes any rearranging of the layer, and the factor has no entropy. In rev-vdW-DF2 it takes 0.5 eV/Å to hold it there, so it's on a steep slope, and the top lies elsewhere. The layer moved by up to 0.8 Å in that relaxation, so a point further in may lie higher.", "above_the_free_molecule_eV": {"r²SCAN+rVV10": 0.2, "optB88-vdW": 0.46, "RPBE": 1.93, "signs": "agree"}, "°C": [200, 300, 400], "log10_Boltzmann_factor": {"rev-vdW-DF2": [-3.8, -3.2, -2.7], "r²SCAN+rVV10": [-2.1, -1.7, -1.5], "optB88-vdW": [-5.0, -4.1, -3.5], "RPBE": [-20.6, -17.0, -14.5], "range": [18.5, 15.3, 13.0], "range_without_RPBE": [2.9, 2.4, 2.0]}}, "in_rev-vdW-DF2": {"bonded": "Si to 3 Mo (×2); H to 2 Mo; H to 1 Mo (×2)", "bonded_on_the_clean_face": "Si to 3 Mo; H to 1 Mo (×2); Si to 1 Mo; H to 2 Mo", "bonds_to_the_slab_Å": {"Si1–Mo(s)": [2.45, 2.56, 2.67], "H2–Mo(s)": [1.81, 2.1], "H3–Mo(s)": [1.88], "Si5–Mo(s)": [2.58, 2.66, 3.2], "H7–Mo(s)": [1.88]}, "own_bonds_Å": {"Si1–H2": 1.75, "Si1–H3": 1.68, "Si1–H4": 1.49, "Si1–Si5": 2.83, "Si5–H6": 1.49, "Si5–H7": 1.67, "Si5–H8": 1.5}, "bader_charge_e": -0.5, "bader_charges_e": {"Si1": 1.2, "H2": -0.48, "H3": -0.52, "H4": -0.57, "Si5": 1.62, "H6": -0.61, "H7": -0.53, "H8": -0.61}, "work_function_eV": {"the_layer_alone": 5.55, "with_it": 5.76}, "wavenumbers_cm-1": "160 162 187 258 278 341 478 494 507 572 634 643 681 768 938 1050 1204 1227 1351 1405 1540 2138 2163 2172", "to_the_nearest_spectators_Å": ["H6–F(l) 2.43", "Si5–F(l) 2.96", "Si1–F(l) 3.10"]}, "doubts": ["Some of these results are doubtful; see the notes after them."], "notes_on_the_results": {"doubts": ["In rev-vdW-DF2 3 of 8 starts of Si2H6* didn't stay as they were. The lowest of those became SiH3SiH2* + H*, 0.89 eV above the given state, which may be short-lived.", "On PET-MAD 16 of 56 starts of Si2H6* broke up, so it may split where it reaches the slab, as most of those starts put it in a ready hole in the layer. Its state is only the lowest that stayed whole.", "In rev-vdW-DF2 2 of 3 starts of Si2H6* on the clean face didn't stay as they were. The lowest of those became 2 SiH* + 4 H*, 3.87 eV below the given state, which may be short-lived.", "On PET-MAD 40 of 40 starts of Si2H6* on the clean face broke up, so it may split as it lands. Its state is only the lowest that stayed whole."]}, "run_times": ["a search for a fragment's layers with the learned potential PET-MAD (92 atoms): 2,393 s on 16 vCPUs (AMD EPYC).", "anneals by molecular dynamics, and relaxations with a learned potential, and not DFT (78 atoms): 131 s on one shared H100.", "relaxations with a learned potential, and not DFT, 2 runs (78 to 86 atoms): 2 s each on one shared H100.", "rev-vdW-DF2 relaxation of a slab in our DFT code, 12 runs (78 to 86 atoms): 74 to 485 s each on 16 vCPUs (AMD EPYC, Intel Xeon).", "rev-vdW-DF2 single point on a slab in our DFT code, with a search for lower electronic states, 6 runs (78 to 86 atoms): 23 to 714 s each on 16 vCPUs (AMD EPYC, Intel Xeon).", "a search for a fragment's poses with the learned potential PET-MAD (74 atoms): 221 s on 16 vCPUs (AMD EPYC).", "a search for a fragment's poses among spectators with the learned potential PET-MAD (86 atoms): 873 s on 16 vCPUs (AMD EPYC).", "a search for spectators' places around a held fragment with the learned potential PET-MAD (86 atoms): 92 s on 16 vCPUs (AMD EPYC).", "r²SCAN+rVV10 single point on a slab in our DFT code, with a search for lower electronic states, 4 runs (78 to 86 atoms): 185 to 276 s each on 16 vCPUs (AMD EPYC, Intel Xeon).", "optB88-vdW single point on a slab in our DFT code, with a search for lower electronic states, 4 runs (78 to 86 atoms): 50 to 95 s each on 16 vCPUs (AMD EPYC, Intel Xeon).", "RPBE single point on a slab in our DFT code, with a search for lower electronic states, 4 runs (78 to 86 atoms): 56 to 104 s each on 16 vCPUs (AMD EPYC, Intel Xeon).", "rev-vdW-DF2 force constants of an adsorbate by finite differences in our DFT code, 2 runs (86 atoms): 430 to 472 s each on 16 vCPUs (AMD EPYC, Intel Xeon).", "rev-vdW-DF2 relaxation with a molecule's height held in our DFT code, with the learned potential PET-MAD choosing the steps, 2 runs (86 atoms): 167 to 261 s each on 16 vCPUs (AMD EPYC, Intel Xeon)."]}